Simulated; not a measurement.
{"title": "Ir dissolved in MoSi₂", "series": ["Guests in MoSi₂, between the sites", "Guests in MoSi₂, on the Mo site", "Guests in MoSi₂, on the Si site", "Ir in silicides, between the sites", "Ir in silicides, on a metal's site", "Ir in silicides, on a non-metal's site"], "method": "Plane-wave PAW DFT in our DFT code, in a neutral periodic cell of the ideal crystal, of fixed size, at 0 K, with no zero-point energy or spin–orbit coupling. The learned potentials PET-MAD-S 1.6 and PET-OMat-S 1.0 proposed starting structures, and give none of the values. r²SCAN relaxed them with quicker settings: a 2×2×2 k-mesh, a smearing of 0.2 eV, coarser grids, larger cores for a host's late metals, and plane waves that fade out around 390 eV. r²SCAN's energies are single points at those structures, on a 5×5×5 mesh (interpolated from a coarser one) with that cutoff at 570 eV and a search for lower electronic and magnetic states, and are extrapolated from a smearing of 0.1 eV to none. PBEsol, RPBE and optB86b-vdW gave single points on the coarse mesh, with spin only where r²SCAN has moments and with those structures stretched to each one's own lattice, and take r²SCAN's correction for the mesh.", "definitions": "A solution energy is that of putting one guest atom in the crystal, and is positive where that costs energy. The guest comes from face-centred cubic Ir. A removed host atom goes to a reservoir at either of two limits. Each is where the host meets that pure element (body-centred cubic Mo; diamond-cubic Si) or, if that comes first, where the other element's vacancies cost nothing. Each method has its own limits, which are named as in r²SCAN. These are outer bounds, which ignore antisites, the host's other compounds and any that the guest would form. A relaxation volume is by how much the defect would swell the crystal at a fixed shape (which the bulk modulus also assumes), from the cell's pressure. The strain energy is roughly what that swelling would take off the solution energy, and hasn't been taken off. A route's highest saddle includes the making of any vacancy, and so is its activation energy in equilibrium, along its easiest direction. Routes and sites that aren't listed aren't compared, and may be lower.", "known_errors": "These solution energies haven't been checked against measurements. Interstitials' barriers in compounds haven't been checked against measurements. In compounds, activation energies were on average 51% off the measured ones, and 9 of 10 were too high. That misses our mark for the values. In tests, a final mesh 1.6 times as dense moved 9 solution energies by 0.03 eV on average (0.9% of their size, and 0.06 eV at most). Cells of twice the size moved 15 solution energies by 0.05 eV on average (1.4% of their size, and 0.19 eV at most). VASP in our DFT code's place moved 9 solution energies by 0.01 eV on average (0.3% of their size, and 0.03 eV at most).", "doubts": ["Some of these results are doubtful; see the notes after them."], "host": {"name": "MoSi₂", "structure": "tetragonal MoSi₂ type", "space_group": "I4/mmm (139)", "r²SCAN lattice constants, Å": [3.202, 3.202, 7.819], "r²SCAN bulk modulus, GPa": 219, "supercell": "192 sites, at least 15.01 Å from their images", "formation energy, eV per atom": {"r²SCAN": -0.47, "PBEsol": -0.6, "RPBE": -0.46, "optB86b-vdW": -0.46}, "r²SCAN mean Bader charges, e": {"Mo": 0.15, "Si": -0.08}, "r²SCAN chemical potentials, in eV from the pure elements'": {"Mo-rich": {"Mo": 0.0, "Si": -0.71}, "Si-rich": {"Mo": -1.41, "Si": 0.0}}}, "sites": {"on the Mo site": {"solution energy, eV": {"against pure Mo": {"r²SCAN": 1.27, "PBEsol": 1.23, "RPBE": 1.19, "optB86b-vdW": 1.21}, "Mo-rich": {"r²SCAN": 1.27, "PBEsol": 1.23, "RPBE": 1.19, "optB86b-vdW": 1.21}, "Si-rich": {"r²SCAN": -0.14, "PBEsol": -0.58, "RPBE": -0.2, "optB86b-vdW": -0.17}}, "agreement": "r²SCAN, PBEsol, RPBE and optB86b-vdW put its value against pure Mo from 1.19 to 1.27 eV, a spread of 6% of r²SCAN's value.", "in r²SCAN": {"guest's nearest atoms' distances, Å": {"Si": [2.65, 2.65, 2.65, 2.65, 2.65, 2.65, 2.65, 2.65, 2.65, 2.65], "Mo": [3.17, 3.17, 3.17, 3.17]}, "guest's Bader charge, e": -1.29, "guest's Bader volume, Å³": 19.3, "guest's moment, μB": 0.0, "relaxation volume, Å³": -1.2, "those distances in the perfect crystal, Å": {"Si": [2.6, 2.6, 2.6, 2.6, 2.6, 2.6, 2.6, 2.6, 2.62, 2.62], "Mo": [3.2, 3.2, 3.2, 3.2]}, "guest's distance from the site, Å": 0.0, "largest move of a host atom, Å": 0.05, "strain energy of the fixed cell, eV": 0.0, "atoms around the guest (x y z from it, Å)": "Si -1.63 -1.63 -1.30; Si 0.00 0.00 2.65; Si 1.63 -1.63 1.30; Si 0.00 0.00 -2.65; Si -1.63 -1.63 1.30; Si 1.63 -1.63 -1.30; Si -1.63 1.63 1.30; Si -1.63 1.63 -1.30; Si 1.63 1.63 -1.30; Si 1.63 1.63 1.30; Mo 0.00 -3.17 0.00; Mo -3.17 0.00 0.00; Mo 3.17 0.00 0.00; Mo 0.00 3.17 0.00"}}, "on the Si site": {"solution energy, eV": {"against pure Si": {"r²SCAN": 3.18, "PBEsol": 3.2, "RPBE": 2.84, "optB86b-vdW": 2.92}, "Mo-rich": {"r²SCAN": 2.48, "PBEsol": 2.29, "RPBE": 2.15, "optB86b-vdW": 2.23}, "Si-rich": {"r²SCAN": 3.18, "PBEsol": 3.2, "RPBE": 2.84, "optB86b-vdW": 2.92}}, "agreement": "r²SCAN, PBEsol, RPBE and optB86b-vdW put its value against pure Si from 2.84 to 3.20 eV, a spread of 11% of r²SCAN's value.", "in r²SCAN": {"guest's nearest atoms' distances, Å": {"Si": [2.48, 2.48, 2.48, 2.48, 2.68, 3.19, 3.19, 3.19, 3.19], "Mo": [2.58, 2.75, 2.75, 2.75, 2.75]}, "guest's Bader charge, e": -1.24, "guest's Bader volume, Å³": 17.5, "guest's moment, μB": 0.0, "relaxation volume, Å³": 5.7, "those distances in the perfect crystal, Å": {"Si": [2.58, 2.63, 2.63, 2.63, 2.63, 3.2, 3.2, 3.2, 3.2], "Mo": [2.6, 2.6, 2.6, 2.6, 2.62]}, "guest's distance from the site, Å": 0.19, "largest move of a host atom, Å": 0.15, "strain energy of the fixed cell, eV": 0.01, "atoms around the guest (x y z from it, Å)": "Si 1.56 1.56 1.13; Si -1.56 -1.56 1.13; Si -1.56 1.56 1.13; Si 1.56 -1.56 1.13; Mo 0.00 0.00 2.58; Si 0.00 0.00 -2.68; Mo -1.63 1.63 -1.51; Mo 1.63 -1.63 -1.51; Mo -1.63 -1.63 -1.51; Mo 1.63 1.63 -1.51; Si -3.19 0.00 -0.20; Si 3.19 0.00 -0.20; Si 0.00 -3.19 -0.20; Si 0.00 3.19 -0.20"}}, "added, as an interstitial": {"solution energy, eV": {"r²SCAN": 4.37, "PBEsol": 4.49, "RPBE": 4.04, "optB86b-vdW": 4.09}, "agreement": "r²SCAN, PBEsol, RPBE and optB86b-vdW put it from 4.04 to 4.49 eV, a spread of 10% of r²SCAN's value.", "in r²SCAN": {"form": "The guest lies off the sites, 1.73 Å from the nearest.", "guest's nearest atoms' distances, Å": {"Si": [2.17, 2.17, 2.17, 2.17], "Mo": [2.68, 2.68, 2.68, 2.68]}, "guest's Bader charge, e": -3.18, "guest's Bader volume, Å³": 21.5, "guest's moment, μB": 0.0, "relaxation volume, Å³": 28.4, "atoms around the guest (x y z from it, Å)": "Si 0.00 -2.06 0.70; Si 0.00 2.06 0.70; Si -2.06 0.00 -0.70; Si 2.06 0.00 -0.70; Mo -1.71 0.00 2.06; Mo 0.00 -1.71 -2.06; Mo 0.00 1.71 -2.06; Mo 1.71 0.00 2.06", "strain energy of the fixed cell, eV": 0.21}}}, "notes_on_the_results": {"doubts": ["The route as an interstitial has doubts, which its own record lists.", "The route by Mo vacancies has doubts, which its own record lists.", "The route by Si vacancies has doubts, which its own record lists."]}, "run_times": ["r²SCAN relaxation of the perfect supercell, in our DFT code (192 atoms): 129 s on 16 vCPUs (AMD EPYC).", "r²SCAN single points at the full cutoff, on the fine mesh with a search for lower electronic states, and on the coarse mesh, in our DFT code, 3 runs (192 atoms): 931 to 2,110 s each on 32 vCPUs (AMD EPYC).", "single points in PBEsol, RPBE, optB86b-vdW, in our DFT code, 3 runs (192 atoms): 457 to 1,138 s each on 8 vCPUs (AMD EPYC, Intel Xeon).", "relaxations of a reference crystal or molecule in each functional, in our DFT code, 8 runs (1 to 8 atoms): 8 to 148 s each on 8 vCPUs (AMD EPYC, Intel Xeon).", "a search for single sites' forms with the learned potential PET-OMat-S 1.0, which only proposes structures, 2 runs (192 atoms): 80 to 82 s each on 4 vCPUs (Intel Xeon).", "r²SCAN relaxations of one site, in our DFT code, 2 runs (192 atoms): 554 to 1,134 s each on 8 vCPUs (Intel Xeon).", "a search for forms and paths with the learned potential PET-OMat-S 1.0, which only proposes structures (193 atoms): 1,279 s on 8 vCPUs (AMD EPYC).", "a stretch of the search for the lowest path, which is many r²SCAN relaxations and elastic bands, in our DFT code, 8 runs (193 atoms): 2,959 to 6,301 s each on 16 vCPUs (AMD EPYC, Intel Xeon).", "a stretch of the search for the lowest path, which is many r²SCAN relaxations and elastic bands, in our DFT code (193 atoms): 47 s on one H100.", "r²SCAN single points at the full cutoff, on the fine mesh with a search for lower electronic states, and on the coarse mesh, in our DFT code, 4 runs (193 atoms): 61 to 79 s each on one H100.", "single points in PBEsol, RPBE, optB86b-vdW, in our DFT code (193 atoms): 49 s on one H100."]}